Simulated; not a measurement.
{"formula": "PbPtCl6", "space_group": "R-3m", "property": "band gap under pressure", "method": {"name": "r²SCAN+rVV10, from cells of slightly less and more volume with the shape and atoms relaxed, at 0 K", "program": "dft", "known_error": "In our tests of r²SCAN on nine mostly stiff crystals without moments, the gap's dE/d ln V was on average 1.0 eV from the measured one and its dE/dP 7 meV per GPa, though a soft crystal's error per GPa can be many times that."}, "notes": ["Its molecules, chains or layers are only weakly bound to one another, so the modulus, and any slope per GPa, is rough.", "The slopes leave out spin–orbit coupling, which can change them.", "The remaining notes are on the crystal's structure and ground state.", "In our tests on compounds of Rh, Ir, Pd, Pt or Au with oxygen or a halogen, the gap in r²SCAN+rVV10 was typically 30 to 50% narrower than HSE06's, which may itself be too wide."], "caution": "Some of these results are doubtful; see the notes after them.", "values": {"gap_slope_with_pressure_meV_per_GPa": 29.5, "gap_slope_with_log_volume_eV": -0.26, "least_direct_gap_slope_with_log_volume_eV": -1.61, "hydrostatic_bulk_modulus_GPa": 8.9}, "structure": {"cell": {"a": 9.994, "c": 7.368}, "sites": [["Pb", "3a", 0, 0, 0], ["Pt", "3b", 0, 0, 0.5], ["Cl", "18h", 0.1084, 0.8916, 0.6858]], "relaxed_in": "r²SCAN+rVV10", "starting_structure": "a calculated one, made by putting other elements into a structure from the Materials Project or the Crystallography Open Database and relaxing it with the learned potential PET-OMat"}, "ground_state": {"method": "r²SCAN+rVV10", "program": "dft", "energy_above_hull_meV_per_atom": 70, "band_gap_eV": 1.63, "band_gap_with_spin_orbit_eV": 1.54, "magnetic_order": "none"}, "notes_on_the_results": {"notes": ["With 2% less and more volume (steps of 0.02 in ln V), and the shape and atoms relaxed, the pressure changes by +0.19 and −0.17 GPa, which is a bulk modulus of 8.9 GPa. Each 1% of volume changes a by 0.61% and c by −0.23%.", "The r²SCAN+rVV10 gap changes by +5 meV when squeezed and by −6 meV when stretched, so dE/d ln V is −0.26 eV and dE/dP is 29.5 meV per GPa.", "The least direct gap changes by +35 meV when squeezed and by −30 meV when stretched, so its dE/d ln V is −1.61 eV and its dE/dP is 180.8 meV per GPa.", "Its elastic constants didn't settle whether the structure is mechanically stable, and these results are for it with its symmetry kept.", "A slope of under 1 eV in the volume is within the method's error, so even its sign is unsure.", "The remaining notes are on the crystal's structure and ground state.", "The crystal lies 70 meV per atom above another structure of this formula, one from Alexandria in space group C2/c."]}, "run_times": {"this_property": ["r²SCAN+rVV10 relaxation in a fixed cell, 5 runs (8 atoms, 6×6×6 k-mesh): from 5 s (1 step) to 12 s (3 steps) on 16 vCPUs (Intel Xeon), summing to 43 s.", "r²SCAN+rVV10 single point with band energies, 3 runs (8 atoms, 54 k-points, bands at 33 k-points): 7 to 8 s each on 4 vCPUs (Intel Xeon), summing to 23 s.", "Together these used 13 vCPU-minutes."]}}